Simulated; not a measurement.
{"formula": "Cs2K2Au2O", "space_group": "C2/m", "property": "refractive index and optical absorption", "method": {"name": "r²SCAN by independent particles, moved to HSE06's gap, without excitons, local fields, phonons or spin–orbit coupling", "program": "dft", "known_error": "In our tests on 54 crystals with direct gaps over 1.2 eV, it missed the refractive index measured below the gap by 3% on average, while Abbe numbers were about a quarter too high, and absorption near the edge was often only half the measured."}, "notes": ["If p, d or f levels of Au form a band edge, spin–orbit coupling mixes them, which can brighten a weak or forbidden transition, though not one that parity forbids.", "The onsets share the error of HSE06's gap. In our tests on 150 semiconductors to which it gave 1 to 4 eV, HSE06 missed the measured gap by 0.3 eV on average, and was up to about 1 eV too narrow in ionic ones.", "Coordinates of k are in the reciprocal axes of the conventional cell.", "The remaining notes are on the crystal's structure and ground state.", "In an intermetallic compound, boride, carbide or silicide of a transition metal, the gap in r²SCAN can be too wide as well as too narrow."], "caution": "Some of these results are doubtful; see the notes after them.", "structure": {"cell": {"a": 16.402, "b": 4.462, "c": 7.611, "beta": 117.46}, "sites": [["Cs", "4i", 0.496, 0, 0.7451], ["K", "4i", 0.1742, 0, 0.1622], ["Au", "4i", 0.1628, 0, 0.6684], ["O", "2a", 0, 0, 0]], "relaxed_in": "r²SCAN", "starting_structure": "a calculated one from the Alexandria database"}, "values": {"refractive_index_at_long_wavelengths": 2.07, "electronic_permittivity": 4.29, "refractive_index_at_589_nm": 2.41, "refractive_index_at_589_nm_by_polarisation": {"nearly perpendicular to the bc plane": 2.27, "along b": 2.46, "at 5° from c": 2.48}, "birefringence_at_long_wavelengths": 0.1, "birefringence_at_589_nm": 0.207, "abbe_number": null, "onset_of_direct_absorption_at_1_per_μm_eV": 2.16, "onset_above_band_gap_eV": 0.4, "onset_of_direct_absorption_at_10_per_μm_eV": 2.67, "direct_absorption_at_589_nm_per_μm": 0, "efficiency_of_an_ideal_solar_cell_0.5_μm_thick_by_direct_absorption_percent": 15.2}, "ground_state": {"method": "r²SCAN", "program": "dft", "energy_above_hull_meV_per_atom": 65, "magnetic_order": "none"}, "notes_on_the_results": {"notes": ["Every transition is moved up by 0.73 eV, which makes the least direct gap 2.12 eV, as in HSE06. The band gap in HSE06 is 1.76 eV, and without phonons nothing is absorbed between the two.", "The transition across r²SCAN's least direct gap, at a point near k = (1.28, 0, −0.34), is weak: its Kane energy 2|p|²/m is 0.26 eV, as a mean over polarisations. That is summed over the 2 transitions within about 0.03 eV of the lowest. The first transition at that point whose mean Kane energy is 1 eV or more lies 2.01 eV higher.", "The polarisations' onsets lie close together: their spread, from where one reaches 1 per μm to where all do, is 0.04 eV.", "Up to 9 eV, the mean ε₂, smoothed by 0.1 eV, has peaks of 2.9 at 3.1 eV, 7.1 at 4.7 eV, 2.7 at 7.2 eV and 1.7 at 8.1 eV.", "The mean index rises by 0.1121 from 656 to 486 nm, for an Abbe number of 12.6, which doesn't count, since the crystal absorbs at or near those wavelengths.", "Sunlight (AM1.5G) offers 20.8 mA/cm² above the band gap of 1.76 eV, of which a film 500 nm thick on a mirror, with no reflection at its front, absorbs 11.5 by direct transitions. With only the radiative loss of a perfect absorber with that gap, a film's efficiency would be 15.2%. With so indirect a gap a real film also absorbs with a phonon's help, as silicon does, and could be far more efficient.", "Spin–orbit coupling, which is left out, narrows the least direct gap by 0.06 eV, and may move the onsets by as much. The absorption at 589 nm could then be much stronger."]}, "run_times": {"this_property": ["HSE06 single point with band energies (7 atoms, 72 k-points, bands at 7 k-points): 24 s on 16 vCPUs (Intel Xeon).", "r²SCAN single point with independent-particle optics (7 atoms, 64 k-points, 32-point k-mesh for the optics, 83 bands, k·p interpolation between the k-points): 55 s on 4 vCPUs (Intel Xeon).", "r²SCAN single point with independent-particle optics (7 atoms, 64 k-points, 1 k-point for the optics, 13 empty bands): 17 s on 4 vCPUs (Intel Xeon).", "Together these used 11 vCPU-minutes."]}}